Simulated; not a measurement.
{"formula": "Hf6CuBi2", "space_group": "P-62m", "property": "Bader charges", "method": {"name": "r²SCAN, with Bader's analysis of the density", "program": "our DFT code", "known_error": "In our tests on over 100 crystals, our DFT code's and VASP's mean charges of an element differed by 0.01 e in the median, and by about 0.3 e at most, in perchlorates, where our DFT code's match a calculation with all the electrons."}, "notes": ["Sites are numbered by element in the order of the structure's list, and are given only where an element's atoms differ by 0.05 e or more.", "A Bader charge is not an oxidation state: in a salt it's usually smaller, and in an alloy it also counts how the atoms share the space.", "Our own script averages the atoms' charges, and gives any maximum of the density on a bond between two like atoms of a non-metal or metalloid to those atoms.", "Electrons between the atoms, as in an electride, count as an atom's unless the density has a maximum there.", "The values leave out spin–orbit coupling."], "structure": {"cell": {"a": 7.711, "c": 3.773}, "sites": [["Hf", "3f", 0.3913, 0, 0], ["Hf", "3g", 0.765, 0, 0.5], ["Cu", "1a", 0, 0, 0], ["Bi", "2d", "1/3", "2/3", 0.5]], "relaxed_in": "r²SCAN", "starting_structure": "a calculated one from the Open Quantum Materials Database"}, "values": {"mean_charges_e": {"Hf": 0.88, "Cu": -1.94, "Bi": -1.68}, "charges_of_unlike_sites_e": {"Hf1": 0.85, "Hf2": 0.92}, "mean_basin_volumes_Å3": {"Hf": 18.7, "Cu": 19.9, "Bi": 31.1}}, "ground_state": {"method": "r²SCAN", "program": "our DFT code", "energy_above_hull_meV_per_atom": 0, "magnetic_order": "none"}, "run_times": {"this_property": ["Our DFT code, r²SCAN single point with Bader charges (9 atoms, 637 k-points): 76 s on 4 vCPUs (AMD EPYC)."]}}